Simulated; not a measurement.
{"formula": "Ba2W3O10", "space_group": "C2/m", "property": "band gap and magnetic moments under pressure", "method": {"name": "r²SCAN+U (U = 3 eV on W), from cells of slightly less and more volume with the shape and atoms relaxed, at 0 K", "program": "dft", "known_error": "In our tests of r²SCAN on nine mostly stiff crystals without moments, the gap's dE/d ln V was on average 1.0 eV from the measured one and its dE/dP 7 meV per GPa, though a soft crystal's error per GPa can be many times that, and those tests say nothing of a magnet's slopes."}, "notes": ["The slopes leave out spin–orbit coupling, which can change them.", "The remaining notes are on the crystal's structure and ground state.", "The gap in r²SCAN+U may be too narrow, but a U on Mo or W can also open a gap in a crystal that is really a metal.", "The magnetic orders were compared without spin–orbit coupling, which is strong on W, and can change which is lowest.", "r²SCAN+U can choose the wrong magnetic order, or give one to a crystal that really has none.", "A U can give moments to a compound with one d electron that really has none, as it does the metal SrVO₃, and VO₂, whose ions really pair."], "caution": "Some of these results are doubtful; see the notes after them.", "values": {"gap_slope_with_pressure_meV_per_GPa": null, "gap_slope_with_log_volume_eV": null, "least_direct_gap_slope_with_log_volume_eV": 0.75, "log_moment_slope_with_log_volume": 0.16, "hydrostatic_bulk_modulus_GPa": 121}, "structure": {"cell": {"a": 18.548, "b": 6.134, "c": 7.816, "beta": 113.06}, "sites": [["Ba", "4i", 0.1084, 0, 0.7188], ["Ba", "4i", 0.2092, 0, 0.3151], ["W", "4g", 0, 0.247, 0], ["W", "4i", 0.3153, 0, 0.9794], ["W", "4i", 0.4187, 0, 0.5289], ["O", "4e", 0.25, 0.25, 0], ["O", "4h", 0, 0.2979, 0.5], ["O", "4i", 0.0227, 0, 0.1751], ["O", "4i", 0.2703, 0, 0.7314], ["O", "4i", 0.3684, 0, 0.2528], ["O", "4i", 0.473, 0, 0.7996], ["O", "8j", 0.1039, 0.2701, 0.0191], ["O", "8j", 0.143, 0.2722, 0.4763]], "relaxed_in": "r²SCAN+U (U = 3 eV on W)", "starting_structure": "a calculated one from the Alexandria database"}, "ground_state": {"method": "r²SCAN+U", "program": "dft", "energy_above_hull_meV_per_atom": 41, "band_gap_eV": 1.22, "band_gap_with_spin_orbit_eV": 1.19, "magnetic_order": "antiferromagnetic"}, "notes_on_the_results": {"notes": ["With 2% less and more volume (steps of 0.02 in ln V), and the shape and atoms relaxed, in the same magnetic order, the pressure changes by +2.53 and −2.32 GPa, which is a bulk modulus of 121 GPa. Each 1% of volume changes a by 0.25%, b by 0.29% and c by 0.49%, and the angles too.", "The r²SCAN+U gap changes by −40 meV when squeezed and by +21 meV when stretched. Those make no single slope. The squeezed side alone gives a dE/d ln V of 2.01 eV and the stretched side 1.06, and neither counts as a result.", "The least direct gap changes by −11 meV when squeezed and by +18 meV when stretched, so its dE/d ln V is 0.75 eV and its dE/dP is −6.2 meV per GPa. The two sides differ, so that slope is rough.", "The integral of the spin density's size, which is 0.13 μB per atom, changes by −0.21% when squeezed and by +0.43% when stretched, so d ln m/d ln V is 0.16.", "A slope of under 1 eV in the volume is within the method's error, so even its sign is unsure.", "The remaining notes are on the crystal's structure and ground state.", "A U works against bonds between atoms of Mo or W, and favours moments in their place: in our tests with r²SCAN, it removed the pairs of MoO₂'s measured structure, and took the real La₂Mo₂O₇ from 9 to 67 meV per atom above the hull. Here such atoms have moments and lie near enough to bond, so those moments, the structure and any gap may be false, and the crystal may seem more stable than it is."]}, "run_times": {"this_property": ["r²SCAN+U relaxation in a fixed cell, 11 runs (30 atoms, 96 k-points, spin-polarised): from 2.8 min (4 steps) to 5.2 min (6 steps) on 16 vCPUs (AMD EPYC), summing to 47 min.", "r²SCAN+U single point with band energies, 3 runs (30 atoms, 96 k-points, spin-polarised): from 76 s (bands at 55 k-points) to 1.7 min (bands at 56 k-points) on 16 vCPUs (AMD EPYC), summing to 4.6 min.", "Together these used 14 vCPU-hours."]}}